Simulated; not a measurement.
{"film": "amorphous Ga–Zn oxide (Ga:Zn = 1:1)", "defect": "two H in an oxygen vacancy", "method": "Plane-wave PAW DFT in VASP 6.6.1, with the potentials In_d, Ga_d_GW, Zn, O and H, at 450 eV, in a periodic amorphous cell of about 72 metal atoms, made self-consistent at the one k-point (¼, ¼, ¼). Each run begins with a rough one in PBEsol, which in a charged cell gives a BRMIX warning, as it starts from neutral atoms. Every run is a single point at a structure that r²SCAN relaxed in our DFT code, in a cell that a learned potential had quenched. A defect's structure is a minimum from a search about one site. It needn't be the lowest there, nor its charge the stable one. The cell has one defect for about 100 O, and a uniform background cancels any charge. Its O are matched to the perfect film's by the least movement, which also names any vacant site, and a distance from the defect is from the nearest of that site and its H. r²SCAN and LAK are meta-GGAs, and HSE06 is a screened hybrid. A quadrupole coupling, as NMR sees it, is C_Q = eQV_zz/h, where V_zz is the largest principal value in size of the electric field gradient at the nucleus, with the atoms at rest and no spin. η is that tensor's asymmetry, from 0 to 1, and near 1 the sign of C_Q means little. Q is 2.85783 for ²H, −25.58 for ¹⁷O, 772 for ¹¹⁵In, 107 for ⁷¹Ga and 122 for ⁶⁷Zn, in mb (Pyykkö, Mol. Phys. 116, 1328, 2018), the last good to 8%. The cores are frozen, so their polarisation is left out. The atoms described are any H, any hydroxyl's O, the nearest metal to any H on metal and, where electrons are trapped, the nearby metal or pair of metals whose spheres gain most s electrons in r²SCAN. Beside an H, those must also match the metals that hold the electrons in our DFT code. If that leaves no O or no metal, the most changed one is added, which is that within 4 Å whose 1s level the defect moves most, up or down. In, Ga and Zn count as bonded to O within 2.65, 2.35 and 2.5 Å, and to H within 2.45, 2.2 and 2.25, and H to O within 1.3.", "film's_making": "The film is modelled by 8 cubic, periodic and stoichiometric cells of 162 atoms, with no surface and no hydrogen of their own. A learned potential cooled each from a melt, at 10 K/ps from 1,900 to 700 K, at no pressure. r²SCAN relaxed the cells to zero pressure, though a cube keeps a shear stress of about 1 GPa, and aged them: it put a vacancy (neutral, and +2) or a proton at each O, or a hydride beside each metal atom, relaxed, undid that and relaxed again, and kept any form that was over 0.04 eV lower with no O–O or metal–metal bond. A wider search can still find lower ones. A sputtered or ALD film isn't made so, and its structure may differ.", "known_errors": "Against PySCF's r²SCAN with all electrons in 11 small molecules, the gradients at In, Ga and Zn were on average 10 to 12% too small with the usual potentials, and 2 to 4% with semicore ones, which free the next s and p shells. With either they were about 4% too small at O, and 3% too large at H. In four cells of amorphous InGaZnO₄, semicore potentials raised In's by 10%, Ga's by 9% and Zn's by 4%. No value here is corrected for that. In five defects' cells with the usual potentials, a cutoff of 600 eV or four k-points moved an element's in r²SCAN by under 1% on average. No larger cell was tried, and no second code has repeated a film.", "lab_check": "Against seven measured couplings of Zn, Ga and O in crystalline oxides and hydroxides, r²SCAN's median miss was 20%, which misses our bar of 15%, LAK's 20% and HSE06's 18%. r²SCAN's were 20 to 26% too small at three Ga, 43% at the one Zn, and up to 17% too large at three O. With semicore potentials, which we tried afterwards, its median miss was 18%. We found none at In or H, or in a film.", "series": "Quadrupole couplings: pairs of H in oxygen vacancies in amorphous Ga–Zn oxide (Ga:Zn = 1:1)", "cell": {"name": "cell 6, site 89", "atoms_with_no_defect": "Ga36 Zn36 O90", "side_Å": 12.66, "film's_density_g/cm³": 5.17}, "charge": "0", "hydrogen_is": "two H on metals", "metals_about_the_vacant_site_in_the_perfect_film": "Ga2Zn", "atoms_within_4_Å_of_the_defect_or_described_below,_by_their_numbers_in_this_cell,_xyz_in_Å": "the vacant site: 0.08 0.26 0.26; H 161: 0.00 0.00 0.00; H 162: 0.56 2.57 -0.45; Ga 6: 0.48 -1.54 0.23; Ga 13: 0.44 3.35 1.01; Zn 45: 0.03 1.26 -1.51; Zn 70: 2.18 4.37 -1.03; O 120: 0.78 5.10 0.14; O 147: 1.96 2.49 1.76; O 92: -1.68 2.30 -1.80; O 128: 2.81 -0.09 0.30; O 103: 1.98 0.92 -2.17; O 116: -1.08 2.79 1.82; O 136: -0.96 -2.63 0.28; O 100: 1.56 -2.07 -1.18; Zn 37: -2.50 -1.50 0.23; O 83: 3.50 2.86 -0.63; O 79: -0.32 0.08 -2.99; Zn 39: -1.56 1.06 2.65; O 114: 1.36 -1.98 1.90; Ga 22: 3.24 1.65 0.73; O 157: -2.41 -0.56 1.96; Ga 15: 2.69 -0.65 -1.47; O 139: -2.75 -0.50 -1.49; O 101: 2.30 3.72 -2.90; Ga 7: -1.86 4.15 -1.97; O 135: -0.14 0.12 3.53; Ga 29: 3.26 2.20 -2.41; O 105: -0.35 4.91 -2.70; O 143: -2.12 4.65 -0.21; Ga 30: -1.67 -1.09 -2.90; Ga 12: 0.32 -1.62 3.46; Zn 69: -2.84 3.20 0.94; Ga 32: -3.23 1.29 -1.66; Ga 8: 0.87 4.20 -3.94; Zn 67: 3.19 -1.09 2.12; O 125: 0.73 4.35 3.01", "about_this_form": ["The film doesn't go back once this defect is undone, so its changes include a lasting rearrangement."], "nuclei": [{"nucleus": "²H of atom 161", "is": "an H on metal", "neighbours_(and_how_many_O_each_metal_has)": "Ga at 1.63 Å (3 O), Zn at 1.97 Å (3 O); nearest O at 2.82 and 2.82 Å", "C_Q_MHz": {"r²SCAN": 0.068, "LAK": 0.07, "HSE06": 0.07}, "η": {"r²SCAN": 0.15, "LAK": 0.15, "HSE06": 0.16}}, {"nucleus": "²H of atom 162", "is": "an H on metal", "neighbours_(and_how_many_O_each_metal_has)": "Ga at 1.67 Å (4 O), Zn at 1.76 Å (3 O); nearest O at 2.61 and 2.62 Å", "C_Q_MHz": {"r²SCAN": 0.078, "LAK": 0.08, "HSE06": 0.081}, "η": {"r²SCAN": 0.14, "LAK": 0.14, "HSE06": 0.15}}, {"nucleus": "¹⁷O of atom 120", "is": "the most changed O within 4 Å", "neighbours_(and_how_many_O_each_metal_has)": "Ga at 1.97 Å (4 O), Zn at 1.97 Å (4 O), Ga at 1.98 Å (4 O), Zn at 2.13 Å (4 O)", "from_the_defect_Å": 2.61, "in_the_perfect_film": "Ga at 1.84 Å (4 O), Zn at 1.87 Å (4 O), Zn at 1.92 Å (4 O)", "moved_from_there_Å": 0.35, "in_the_perfect_film_in_r²SCAN": {"C_Q_MHz": 5.03, "η": 0.54}, "C_Q_MHz": {"r²SCAN": 5.41, "LAK": 5.21, "HSE06": 5.52}, "η": {"r²SCAN": 0.85, "LAK": 0.87, "HSE06": 0.87}}, {"nucleus": "⁷¹Ga of atom 6", "is": "the nearest metal to an H on metal", "neighbours": "O at 1.82, 1.85 and 1.94 Å; H at 1.63 Å; nearest metal Ga at 2.92 Å", "from_the_defect_Å": 1.63, "in_the_perfect_film": "O at 1.80, 1.83, 1.88 and 1.92 Å; nearest metal Ga at 2.93 Å", "moved_from_there_Å": 0.08, "in_the_perfect_film_in_r²SCAN": {"C_Q_MHz": -14.3, "η": 0.83}, "C_Q_MHz": {"r²SCAN": 15.1, "LAK": 14.9, "HSE06": 15.6}, "η": {"r²SCAN": 0.46, "LAK": 0.45, "HSE06": 0.49}}, {"nucleus": "⁷¹Ga of atom 13", "is": "the nearest metal to an H on metal", "neighbours": "O at 1.82, 1.90, 1.98 and 2.25 Å; H at 1.67 Å; nearest metal Zn at 2.87 Å", "from_the_defect_Å": 1.67, "in_the_perfect_film": "O at 1.81, 1.83, 1.89 and 1.90 Å; nearest metal Zn at 2.98 Å", "moved_from_there_Å": 2.29, "in_the_perfect_film_in_r²SCAN": {"C_Q_MHz": -14.8, "η": 0.57}, "C_Q_MHz": {"r²SCAN": -16.1, "LAK": -16.2, "HSE06": -16.7}, "η": {"r²SCAN": 0.57, "LAK": 0.55, "HSE06": 0.56}}], "other_atoms_within_4_Å": {"columns": "the atom (and its neighbours), its distance from the defect in Å, C_Q in MHz in the perfect film in r²SCAN, the same here in r²SCAN, LAK and HSE06, and η here in r²SCAN", "rows": ["Zn 45 (3 O and 2 H, was 4 O) 1.76 24.6 33.3 33.9 33.8 0.40", "Zn 70 (4 O) 2.50 -22.8 16.7 17.0 17.0 0.85", "O 147 (Ga3) 2.62 5.98 4.80 4.38 5.07 0.02", "O 92 (Ga2Zn) 2.63 5.93 5.50 5.12 5.69 0.29", "O 128 (Ga2Zn) 2.75 5.03 4.86 4.61 4.95 0.52", "O 103 (Ga2Zn) 2.77 5.18 4.93 4.71 5.05 0.13", "O 116 (GaZn3) 2.82 -4.25 -2.80 -2.62 -2.96 0.20", "O 136 (GaZn2) 2.82 4.19 4.11 3.89 4.26 0.60", "O 100 (Ga2Zn) 2.85 4.82 4.47 4.14 4.69 0.29", "Zn 37 (4 O) 2.92 -17.0 -18.8 -18.9 -19.5 0.67", "O 83 (Ga2Zn) 2.96 4.58 3.93 3.71 -4.07 1.00", "O 79 (GaZn2) 3.00 5.24 5.51 5.17 5.66 0.64", "Zn 39 (4 O, was 5 O) 3.01 13.2 35.8 36.6 36.3 0.20", "O 114 (Ga2Zn2) 3.06 2.59 2.63 2.54 2.73 0.71", "Ga 22 (4 O) 3.07 -17.3 18.0 18.0 18.7 0.76", "O 157 (Zn4) 3.13 -3.38 -2.48 -2.38 -2.53 0.72", "Ga 15 (4 O) 3.14 13.1 18.2 18.1 18.8 0.20", "O 139 (Ga2Zn) 3.17 4.54 4.62 4.35 4.79 0.58", "O 101 (Ga2Zn) 3.22 4.73 4.73 4.42 4.89 0.81", "Ga 7 (4 O) 3.27 -11.1 5.9 5.9 6.2 0.34", "O 135 (GaZn2, was Ga2Zn) 3.28 5.25 -4.97 -4.68 -5.15 0.74", "Ga 29 (4 O) 3.35 -18.1 -18.1 -18.2 -19.0 0.84", "O 105 (Ga2Zn) 3.37 4.83 3.96 3.72 4.13 0.94", "O 143 (Ga2Zn) 3.41 5.16 3.99 3.72 4.18 0.79", "Ga 30 (4 O) 3.52 -11.4 11.9 11.9 12.5 0.95", "Ga 12 (4 O) 3.72 12.2 -15.9 -16.0 -16.7 0.53", "Zn 69 (5 O) 3.73 -19.8 16.4 16.6 16.6 0.94", "Ga 32 (4 O) 3.86 -4.2 5.3 5.3 5.5 0.48", "Ga 8 (4 O) 3.87 10.8 12.8 12.9 13.4 0.74", "Zn 67 (5 O, was 4 O) 3.87 35.1 28.9 29.5 29.1 0.20", "O 125 (Ga2Zn2, was GaZn2) 3.90 4.68 -3.93 -3.81 -4.01 0.49"]}, "run_times": ["r²SCAN ground state, with core levels and field gradients, in VASP, 2 runs (162 to 163 atoms): 515 to 529 s each on 16 vCPUs (AMD EPYC, Intel Xeon).", "LAK ground state, with core levels and field gradients, in VASP (163 atoms): 547 s on 16 vCPUs (Intel Xeon).", "HSE06 ground state, with core levels and field gradients, in VASP (163 atoms): 2,735 s on 16 vCPUs (Intel Xeon)."]}